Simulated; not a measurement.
{"defect": "a dangling bond on Si, backed by two C and one N", "passivant": "OH", "place": "0.7 Å into the 4H-SiC from interface 1, 4H-SiC(11-20) under nitrided SiO₂", "stack": "nitrided SiO₂ on 4H-SiC(11-20)", "series": ["one dangling bond's passivants (at H162, a dangling bond on Si, backed by two C and one N) in a stack of nitrided SiO₂ on 4H-SiC(11-20), by the passivant", "OH on the dangling bonds in a stack of nitrided SiO₂ on 4H-SiC(11-20)"], "model": "The clean cell has 251 atoms and is 10.7 × 10.1 Å in the plane. It repeats 15 Å of 4H-SiC and 12 Å of amorphous SiO₂, with no vacuum. In the plane the 4H-SiC has r²SCAN's lattice constant (a = 3.078 Å). The film is one small, fully bonded network of about 2.3 g/cm³, which stands in for the glass. Each face has seven Si–O and one C–Si bonds to the film, with six threefold N atoms in place of C. The cell is one of 48 networks that were annealed by switching bonds under a model of springs, with four H atoms on chosen sorts of site. The learned potential PET-MAD relaxed the lowest, and r²SCAN chose among eight for a low energy, a clean gap, a small field in the channel and a usual density. The cell was aged until 47 anneals and pushes with PET-MAD proposed nothing that r²SCAN put 0.01 eV lower. r²SCAN then relaxed its atoms and its period. A real interface has many local structures, and this is only one.", "method": "Plane-wave PAW DFT in our DFT code, with waves that fade out about a cutoff of 510 eV and end at 561, the one k-point (¼, ¼, ¼) and 0.01 eV of Gaussian smearing. The meta-GGA r²SCAN and the screened hybrid HSE06 each relaxed all the atoms, at a fixed lattice. The learned potential PET-MAD, which knows no charge, relaxed 11 starts of the bare defect and 50 with the passivant, and proposed their forms. Rough neutral single points, and then the relaxed states' orbitals, suggested which charges could be stable with the Fermi level between about -1.6 and 4.7 eV on HSE06's scale below. No charge past ±4 was tried, nor past ±2 in a cell that differs from the clean one only by an O atom or an added H. r²SCAN relaxed the likeliest forms, and any that were built by rule, with the charge +1, 0 or −1 when bare and 0 with the passivant. In each charge that the passivated one held, it also relaxed any new form among the lowest two that another learned potential found from those forms and 32 or more distortions. For the passivated defect that search had two rounds, whose starts and forms are counted together, repeats included. The second had more and other distortions, and handed up to twice as many forms to r²SCAN. HSE06 relaxed the lowest of them, and further starts. Each charge's lowest state was then solved again with a free spin and a search for lower electronic states. A charge counts only if it stays at the defect, and its periodic images are removed by this study's own solution of Komsa and Pasquarello's model for layered dielectrics. The single points are only of the charges that HSE06 holds. So small a cell can't show a shallow level. A layer's band edges are calculated apart, in the same functional on a k-mesh, and lined up by the potential at its inner atoms. They are the bulk material's, and lack a thin layer's confinement, though a monolayer's are those of the lone sheet. A crystal's have r²SCAN's shift from spin–orbit coupling, which nothing else has, and a glass's lie in the tails of its bands. No energy has vibrations or temperature.", "known_errors": "Against 10 measured activation energies of H₂'s reaction with dangling bonds and of the H's loss, with zero-point terms, HSE06 was 0.35 eV off on average (16% of their size). That missed our marks, but beat predicting no change between like cases. The others' mean misses were: HISS 0.36 eV (17%), r²SCAN 0.39 eV (18%). At the Si and Ge of a channel, its barriers counted from H₂ in the gas were on average 0.33 eV too low (21%), and its energies to free an H atom 0.48 eV too high (18%). Some of the measured barriers count from H₂ dissolved in the oxide, which could move that first error by 0.1 eV (6%) either way. Those are all in Si, SiGe, SiC or SiO₂, and no other material's, passivant's or step's energy was checked. r²SCAN's anharmonic X–H stretches were on average 2.6% from 12 measured ones, some of them on free surfaces. That failed our check, as it did no better between like cases than predicting no change. Against 10 measured levels of dangling bonds at Si and SiC under SiO₂, HSE06 was 0.58 eV off on average (28% of the gap). That failed our check, as it did no better between like cases than predicting no change. On Si its +1/0 levels were on average 0.31 eV too low (28%), and its 0/−1 levels 0.13 eV too high (12%). On SiC those of a C adatom over a second-layer C, which may not be the measured centre, were 2.01 eV too high (62%). On the hollow site, which was tried afterwards, its +1/0 level was 0.43 eV too low (13%), and its 0/−1 level 0.92 eV too high (28%). Against 46 measured levels of main-group defects in bulk crystals, placed in the middle of such stacks' channels, HSE06 gave a value for 43, and was 0.13 eV off on average (7% of the gap). That missed our marks, but beat predicting no change between like cases. Against 24 measured levels of transition metals placed likewise, HSE06 was 0.18 eV off on average (13% of the gap). That passed our check. Against 9 measured levels in insulators, which are less surely assigned, HSE06 gave a value for 7, and was 0.54 eV off on average (8% of the insulator's calculated gap), mostly too low. That missed our marks, but beat predicting no change between like cases. Against 36 measured valence offsets at insulators, HSE06 was 0.73 eV off on average (36% of their size), mostly too low. That missed our marks, but beat predicting no change between like cases. HSE06's isotropic hyperfine couplings were a median of 22% from 9 measured ones. That missed our marks, but beat predicting no change between like cases. A 4×4 k-mesh moved r²SCAN's formation energies of seven defects by up to 0.03 eV (about 1%) in a stack on Si that is 12 Å wide, and a Si vacancy's by 0.18 eV (about 5%) in one of 11 Å. The search for forms had one round unless the method says two, and it can miss a lower one, above all in a glass. After one round, a harder search put some charge over 0.1 eV lower in r²SCAN in 18 of 70 random defects, by 0.55 eV on average (19% of those formation energies) and up to 1.3. After two, a third round did so in 8 of 50 others, by 0.47 eV on average (23% of those formation energies) and up to 1.0. A state with fewer than two unpaired electrons had our DFT code's light search for lower electronic states, and its standard one lowered none of 180 such states. In 139 defects, VASP's r²SCAN levels on the same structures differed by 0.02 eV on average (0.8% of the first layer's HSE06 gap). In 73 cases drawn at random, a wider search from another seed found a passivated form over 0.1 eV lower in r²SCAN for 21, by up to 3.44 eV (74% of its binding energy). In 69 cases, VASP's r²SCAN binding energy on the same structures differed by 0.03 eV on average (0.5%).", "notes": ["The stack was built round an H atom at this site, so a larger passivant may have less room than one that was there as the insulator grew.", "In each charge the search preferred forms in which the passivant stays as a cap on that atom. One with other bonds can be lower.", "With the passivant: No other charge was run, as no form had an orbital at the defect that could take one in that range. This cell can't show a shallow level.", "With the passivant: The defect may have further levels in its own layer's wider gap, since a charge whose orbital lies in the bands of 4H-SiC can't be kept on it here.", "With the passivant: In charge 0 it lies 0.4 Å into the amorphous SiO₂ from interface 1, 4H-SiC(11-20) under nitrided SiO₂."], "conventions": "Edges, levels and orbitals count from each functional's own valence edge of 4H-SiC, where that layer comes nearest to the bare defect. A built-in field makes that edge vary with depth, which moves any energy that changes the charge. A binding energy is what it takes to remove the passivant, and a reaction energy is negative where passivation gives energy off. An energy at an edge or at mid-gap has the Fermi level there in 4H-SiC, and each defect in its lowest held charge. Atoms keep their numbers in the clean stack, added ones follow those, and z runs across the layers. Each near atom is at its periodic image nearest the defect, so a bond may cross the cell's edge. An IAO charge is an atom's charge in our DFT code's intrinsic atomic orbitals.", "band_edges_eV": {"HSE06": {"4H-SiC": {"valence": 0.0, "conduction": 3.13}, "amorphous SiO₂": {"valence": -2.53, "conduction": 4.94}}, "HISS": {"4H-SiC": {"valence": 0.0, "conduction": 3.67}, "amorphous SiO₂": {"valence": -2.92, "conduction": 5.62}}, "TASK": {"4H-SiC": {"valence": 0.0, "conduction": 2.96}, "amorphous SiO₂": {"valence": -2.37, "conduction": 6.13}}, "r²SCAN": {"4H-SiC": {"valence": 0.0, "conduction": 2.6}, "amorphous SiO₂": {"valence": -2.12, "conduction": 4.24}}, "G₀W₀ from HSE06, in the bulk crystal, on HSE06's scale, with no like correction to the defect's levels": {"known_error": "G₀W₀'s edges aren't shown to be better than the hybrids'. It has no vertex terms or vibrations, its gap of Si is 1.41 eV, or 26% over the 1.12 measured at room temperature, and a start from r²SCAN made seven crystals' gaps 6 to 15% narrower.", "4H-SiC": {"valence": -0.68, "conduction": 3.01}}}, "binding_energy_eV": {"against a free OH radical": {"with both in charge 0": {"HSE06": 5.5, "HISS": 5.62, "r²SCAN": 5.63}, "at the valence edge": {"HSE06": 4.11, "HISS": 3.98, "r²SCAN": 4.71}, "at mid-gap": {"HSE06": 5.5, "HISS": 5.62, "r²SCAN": 5.63}, "at the conduction edge": {"HSE06": 5.12, "HISS": 5.16, "r²SCAN": 5.39}}}, "reaction_energy_at_mid-gap_eV": {"exchanging atoms with O₂ molecules and H₂ molecules": {"HSE06": -5.11, "HISS": -5.39, "r²SCAN": -5.18}, "from H₂O, giving off 1/2 H₂": {"HSE06": -2.49, "HISS": -2.63, "r²SCAN": -2.69}}, "effect on the gap of 4H-SiC": {"bare, it has a deep level in the gap; with the passivant, it is neutral across the gap": ["HSE06", "HISS", "r²SCAN"]}, "lowest_held_charges_as_the_Fermi_level_rises_through_that_gap": {"bare": {"HSE06": ["+1", "0", "−1"], "HISS": ["+1", "0", "−1"], "TASK": ["+1", "0", "−1"], "r²SCAN": ["+1", "0", "−1"]}, "passivated": {"HSE06": ["0"], "HISS": ["0"], "r²SCAN": ["0"]}}, "charge_transition_levels_eV": {"bare": {"+1/0": {"HSE06": 1.39, "HISS": 1.64, "TASK": 1.03, "r²SCAN": 0.91}, "0/−1": {"HSE06": 2.76, "HISS": 3.22, "TASK": 2.59, "r²SCAN": 2.37}}, "passivated": "No deep level was found."}, "agreement_of_the_functionals": {"spread_of_the_binding_energy_at_mid-gap": "0.13 eV, or 2% of HSE06's binding energy", "all_give_the_reaction_with_the_elements_one_sign": true, "all_give_one_effect_on_the_gap": true}, "bare_at_mid-gap_in_HSE06": [{"charge": "0", "net_spin_moment_mu_B": 1, "atoms": [{"atom": "Si157", "bonds_angstrom": {"N148": 1.772, "C144": 1.898, "C158": 1.91}, "bond_angles_degrees": [102.7, 110.5, 115.6], "iao_charge": 0.87, "iao_charge_in_the_clean_stack": 1.03}], "largest_move_of_a_host_atom_angstrom": {"within 5 Å": 0.01, "beyond": 0.01}, "hirshfeld_spins": {"Si157": 0.61}, "hyperfine_couplings_MHz": [{"atom": "Si157", "isotope": "Si-29", "isotropic": -701.7, "principal_values": [-840.3, -632.7, -632.1]}, {"atom": "C158", "isotope": "C-13", "isotropic": 38.6, "principal_values": [33.1, 33.5, 49.3]}, {"atom": "C144", "isotope": "C-13", "isotropic": 34.0, "principal_values": [28.1, 28.3, 45.7]}, {"atom": "Si139", "isotope": "Si-29", "isotropic": -28.0, "principal_values": [-33.5, -25.5, -25.0]}], "localised_orbitals": [{"eV": 0.8, "spin": "up", "filling": 1.0, "share_on_the_near_atoms": 0.87, "largest_shares": {"Si157": 0.52, "C144": 0.08}}, {"eV": 3.34, "spin": "down", "filling": 0.0, "share_on_the_near_atoms": 0.81, "largest_shares": {"Si157": 0.48}}], "included_correction_for_periodic_images_eV": 0.0}], "passivated_in_HSE06": [{"charge": "0", "net_spin_moment_mu_B": 0, "atoms": [{"atom": "O252", "bonds_angstrom": {"H253": 0.958, "Si157": 1.623}, "bond_angles_degrees": [122.8], "iao_charge": -0.82}, {"atom": "H253", "bonds_angstrom": {"O252": 0.958}, "iao_charge": 0.4}, {"atom": "Si157", "bonds_angstrom": {"O252": 1.623, "N148": 1.754, "C144": 1.895, "C158": 1.896}, "bond_angles_degrees": [102.3, 102.4, 109.8, 110.8, 115.0, 116.4], "iao_charge": 1.39, "iao_charge_in_the_clean_stack": 1.03}], "new_bonds_angstrom": {"Si157–O252": 1.62, "O252–H253": 0.96}, "largest_move_of_a_host_atom_angstrom": {"within 5 Å": 0.05, "beyond": 0.03}, "included_correction_for_periodic_images_eV": 0.0, "near_atoms_angstrom": {"O252": [0.13, -0.26, 0.35], "H253": [-0.72, -0.05, 0.75], "Si157": [0.59, 0.32, -1.09], "C158": [0.58, 2.21, -1.09], "N148": [2.15, -0.45, -1.33], "C144": [-0.4, -0.33, -2.57], "O228": [-2.05, -1.03, 2.11], "O243": [-1.96, 2.47, 0.17], "O198": [-2.11, -2.45, -0.04], "Si147": [2.17, -2.2, -1.06], "N160": [0.59, -2.97, -1.29], "Si151": [-1.18, 2.92, -1.17], "Si174": [1.56, 3.05, 0.28], "Si137": [-2.17, 0.31, -2.65], "Si143": [-0.35, -2.24, -2.62], "Si188": [-2.07, -2.53, 1.54], "O220": [-2.03, 1.53, 2.59], "Si183": [-2.62, 0.11, 3.08], "Si129": [3.13, 0.26, -2.63], "Si139": [1.42, 2.83, -2.68], "Si125": [0.5, 0.29, -4.16]}}], "hydrogen's_vibrations_in_r²SCAN": {"charge": "0", "stretches_with_only_that_bond's_atoms_moving_per_cm": [{"bond": "O252–H253", "length_angstrom": 0.961, "with_H": {"harmonic": 3816, "anharmonic_fundamental": 3643}, "with_D": {"harmonic": 2778, "anharmonic_fundamental": 2685}}]}, "run_times": ["r²SCAN relaxation in our DFT code, 5 runs (250 to 251 atoms): 35 to 117 s each on 16 vCPUs (AMD EPYC, Intel Xeon).", "search of the defect's forms with the learned potential PET-MAD, 3 runs (250 to 252 atoms): 358 to 859 s each on 16 vCPUs (AMD EPYC).", "r²SCAN single point with a search for lower states in our DFT code, 4 runs (250 to 251 atoms): 76 to 126 s each on 16 vCPUs (AMD EPYC, Intel Xeon).", "r²SCAN rough single points on the proposed forms in our DFT code, 4 runs (250 to 252 atoms): 56 to 123 s each on 16 vCPUs (AMD EPYC, Intel Xeon, Intel Xeon 6975P-C).", "HSE06 relaxation in our DFT code (251 atoms): 246 s on 16 vCPUs (AMD EPYC).", "HSE06 single point with a search for lower states in our DFT code, 4 runs (250 to 251 atoms): 25 to 31 s each on one H200.", "HSE06 relaxation in our DFT code, 3 runs (250 atoms): 13 to 21 s each on one H200.", "HISS single point with a search for lower states in our DFT code, 4 runs (250 to 251 atoms): 41 to 48 s each on one H200.", "TASK single point with a search for lower states in our DFT code, 4 runs (250 to 251 atoms): 71 to 186 s each on 16 vCPUs (AMD EPYC, Intel Xeon).", "r²SCAN relaxation in our DFT code, 5 runs (252 atoms): 10 to 16 s each on one H100.", "relaxations with a learned potential, and not DFT, 2 runs (252 atoms): 8 to 9 s each on one shared H100.", "r²SCAN single point with a search for lower states in our DFT code (252 atoms): 16 s on one H100.", "HSE06 relaxation in our DFT code (252 atoms): 13 s on one H100.", "HSE06 single point with a search for lower states in our DFT code (252 atoms): 27 s on one H100.", "HISS single point with a search for lower states in our DFT code (252 atoms): 41 s on one H100.", "r²SCAN displacements of hydrogen in our DFT code (252 atoms): 259 s on 16 vCPUs (Intel Xeon 6975P-C)."]}